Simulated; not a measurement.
{"formula": "TlCrGeTe3", "space_group": "P2_1/m", "property": "orbital make-up of the electronic states", "method": {"name": "r²SCAN+rVV10, with Löwdin's projections of the states", "program": "our DFT code", "known_error": "In our tests on 61 crystals, our DFT code and VASP agreed within 0.05 eV on a centre and 1 point on a share nine times in ten, but another choice of orbitals often changes a share by 10 to 60% of itself, and typically moves a centre by 0.1 eV, or by 0.3 for an early metal's d and 0.7 for a metal's p."}, "notes": ["Our DFT code projects the states on free atoms' orbitals, made orthogonal by Löwdin's method, and our own script averages over energy, so counts and shares are approximate.", "A shell's centre is the mean energy of the middle 80% of its filled states, over all its element's atoms, and its marks are the means around their 10% and 90% points. Its count includes its share of the bonds, so a formally empty shell has one too.", "Energies are from the Fermi level, and states are counted down to −17 eV. A shell may have gaps between its marks, so its centre is a mean and needn't be a level. Weight in a distant band can pull a mark far out, and the centre too.", "Densities of states are of both spins, and are converged to about 5%, except beside narrow peaks and in dips. Those at the Fermi level are averaged over about 0.1 eV, so beside a steep edge they take in its tail.", "The rest of the states lies in shells that aren't named, such as most elements' outer s, or in no orbital, as between the atoms. Most metals' empty p shells aren't projected on, so their neighbours' counts and shares take in part of that weight.", "These states are calculated without spin–orbit coupling, which would split Te 5p and Tl 6p.", "The remaining notes are on the crystal's structure and ground state.", "r²SCAN+rVV10 can give a metal moments that are too large, or that the real one lacks, and can choose the wrong order."], "caution": "The crystal's structure or ground state is in some doubt; see the notes after the results.", "structure": {"cell": {"a": 8.637, "b": 4.024, "c": 10.622, "beta": 107.29}, "sites": [["Tl", "2e", 0.2252, 0.25, 0.2739], ["Cr", "2e", 0.6376, 0.25, 0.1575], ["Ge", "2e", 0.1176, 0.25, 0.5486], ["Te", "2e", 0.1306, 0.25, 0.8034], ["Te", "2e", 0.5917, 0.25, 0.893], ["Te", "2e", 0.6535, 0.25, 0.4243]], "relaxed_in": "r²SCAN+rVV10", "starting_structure": "a calculated one from the Open Quantum Materials Database"}, "values": {"filled_shells": {"Tl 6s": {"electrons_per_atom": 1.9, "centre_eV": -5.6, "lower_mark_eV": -7.1, "upper_mark_eV": -2.2}, "Tl 6p": {"electrons_per_atom": 1.1, "centre_eV": null, "lower_mark_eV": null, "upper_mark_eV": -1.4}, "Cr 3d": {"electrons_per_atom": 4.8, "centre_eV": -2.46, "lower_mark_eV": -4.2, "upper_mark_eV": -1.5}, "Ge 4s": {"electrons_per_atom": 1.6, "centre_eV": -8.18, "lower_mark_eV": -12.6, "upper_mark_eV": -2.1}, "Ge 4p": {"electrons_per_atom": 2.4, "centre_eV": null, "lower_mark_eV": null, "upper_mark_eV": -1.5}, "Te 5s": {"electrons_per_atom": 1.8, "centre_eV": -11.42, "lower_mark_eV": -12.6, "upper_mark_eV": -7.7}, "Te 5p": {"electrons_per_atom": 4.3, "centre_eV": -2.91, "lower_mark_eV": -5.5, "upper_mark_eV": -1.1}}, "states_at_the_fermi_level_per_eV_per_atom": 0.05, "mean_states_per_eV_per_atom_in_ranges_from_the_fermi_level": {"−1.5 to 0 eV": 0.38, "−0.3 to 0 eV": 0.068, "0 to 0.3 eV": 0.08, "0 to 1.5 eV": 0.41}, "shares_at_the_fermi_level_percent": {"Te 5p": 38, "Cr 3d": 26, "Tl 6p": 14, "Ge 4p": 7, "Ge 4s": 6, "Te 5s": 4, "Tl 6s": 2, "the rest": 3}, "states_at_the_fermi_level_per_eV_per_atom_of_its_element": {"Tl 6s": 0.007, "Tl 6p": 0.041, "Cr 3d": 0.077, "Ge 4s": 0.018, "Ge 4p": 0.02, "Te 5s": 0.004, "Te 5p": 0.038}}, "ground_state": {"method": "r²SCAN+rVV10", "program": "our DFT code", "energy_above_hull_meV_per_atom": 29, "magnetic_order": "ferromagnetic", "kind_of_order_is_decided_in_this_method": false}, "notes_on_the_results": {"notes": ["Part of Tl 6p lies far down, among the s bands, which pull its lower mark down to −11.9 eV, and can pull its centre too, which comes out at −4.83 eV, so neither is given as a value.", "Part of Ge 4p lies far down, among the s bands, which pull its lower mark down to −11.0 eV, and can pull its centre too, which comes out at −4.37 eV, so neither is given as a value.", "Within 1.5 eV of the Fermi level the density of states, per eV and atom and averaged over about 0.1 eV, is highest (0.77) at the lower end of that range. Within 1.5 eV of the Fermi level it is lowest (0.043) at −0.05 eV.", "The remaining notes are on the crystal's structure and ground state.", "The magnetic order is undecided, since the lowest states are too close to rank with confidence.", "The gap depends on the order: in r²SCAN+rVV10 and on the same k-points, another state, with opposed spins and no net moment, has a gap of 0.36 eV.", "The ground state's bands, in r²SCAN+rVV10, touch or overlap only slightly, and that functional can close a real gap.", "Spin–orbit coupling takes the ground state's density of states at the Fermi level from 0.05 to 0.10 per eV per atom."]}, "run_times": {"this_property": ["Our DFT code, r²SCAN+rVV10 single point with density of states (12 atoms, 180 k-points, 896-point k-mesh for the density of states, spin-polarised): 3.5 min on 16 vCPUs (Intel Xeon)."]}}